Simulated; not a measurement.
{"formula": "GaAl4Sb5", "space_group": "Imm2", "property": "point defect", "of": {"defect": "Mg on Al's site", "site": ["Al", "4d", 0, 0.1996, 0.0005]}, "method": {"name": "HSE06 supercell at one k-point, with the atoms held where r²SCAN+rVV10 left them after a search in PBEsol, and corrected for its size", "program": "VASP 6.6.1, with our DFT code for the band gap and the permittivities, and pydefect 0.10.1 for the correction", "known_error": "Only two deep acceptors' levels were checked, which were 0.06 and 0.13 eV deeper than measured."}, "notes": ["Charges from +1 to −1 were calculated, in a supercell of 50 atoms whose images lie 10.7 Å apart. There, at one mean-value k-point, away from Γ, VASP relaxed seven defect structures with PBEsol, and then, with r²SCAN+rVV10, the best at each charge that the defect held. A relaxation stops, often at its first step in the second functional, once it is predicted to gain under 4 meV more in the first or 8 meV in the second, and that gain is counted. One that runs out of steps may have up to 50 meV left. The size correction (after Kumagai and Oba) uses a static permittivity of 12.2 to 12.3 by axis. Of two sites it is on the one that is lowest at a charge of −1, by 0.03 eV in PBEsol. Its other charges were started only there, and on another site its levels may differ.", "Only the nearest neighbours are listed, so longer bonds may be left out.", "A shallow level's depth isn't the hybrid's own, since the model takes its mass and permittivity from the study in r²SCAN.", "The remaining notes are on the crystal's structure and ground state.", "The gap in r²SCAN+rVV10 is typically 20 to 30% too narrow, by our tests.", "With spin–orbit coupling a gap in r²SCAN+rVV10 is usually too narrow, so it needn't be nearer the real one than the gap without."], "caution": "Some of these results are doubtful; see the notes after them.", "values": {"host_band_gap_eV": 1.6, "stable_charges": [0, -1], "transition_levels": [{"charges": "0/-1", "above_valence_band_eV": 0.03, "below_conduction_band_eV": 1.57, "kind": "shallow acceptor"}]}, "structure": {"cell": {"a": 4.35, "b": 21.729, "c": 6.142}, "sites": [["Ga", "2a", 0, 0, 0], ["Al", "4d", 0, 0.1996, 0.0005], ["Al", "4d", 0, 0.4004, 0.0001], ["Sb", "2b", 0, 0.5, 0.7476], ["Sb", "4d", 0, 0.0994, 0.7503], ["Sb", "4d", 0, 0.2999, 0.7506]], "relaxed_in": "r²SCAN+rVV10", "starting_structure": "a calculated one from the Materials Project"}, "ground_state": {"method": "r²SCAN+rVV10", "program": "our DFT code", "energy_above_hull_meV_per_atom": 1, "magnetic_order": "none"}, "notes_on_the_results": {"notes": ["VASP then ran HSE06 on two of the defect's structures and on the perfect cell, with the atoms held. Those are the states that were stable in r²SCAN or might become so, and the hybrid hasn't tested any other charge. The valence-band top is the perfect cell's highest level, moved by r²SCAN's step from its k-point to the true top, and the gap of 1.6 eV is HSE06's by our DFT code. These values leave out spin–orbit coupling, which narrows the ground state's gap by 0.22 eV.", "As the Fermi level rises through the gap, the defect's charge goes from 0 to −1. (0/−1) is shallow: no deeper state of its hole was found, and a hydrogen-like model with a calculated band mass of 0.33 free-electron masses binds it by roughly 0.031 eV. No positive state was found to be stable in the gap.", "Counting from the valence-band top, the study from r²SCAN+rVV10's energies, in the same gap, has (0/−1) shallow, about 0.031 eV from the valence-band top by a hydrogen-like model.", "At a charge of −1, it has 4 Sb at 2.75 Å, where Al had 4 Sb at 2.66 Å.", "In HSE06 some of the charge is in a band at a charge of 0, so that state is left out.", "These further numbers aren't settled. A state at a charge of 0 isn't counted, since some of the charge is in a band. If it is counted, then by HSE06's own states, at 0 and −1, (0/−1) lies 0.16 eV above the valence-band top. The energy of so spread a hole depends on the cell. At its one k-point, the perfect crystal's highest filled level lies 0.14 eV below the valence-band top, and the hole gains up to 0.09 eV by exchange with itself."]}, "run_times": {"this_property": ["Our DFT code, r²SCAN single point, 2 runs (10 atoms): 7 s (36 k-points) and 18 s (200 k-points) on 4 vCPUs (Intel Xeon).", "Our DFT code, r²SCAN single point with band energies, 4 runs (10 atoms): from 9 s (36 k-points, bands at 10 k-points) to 20 s (36 k-points, bands at 62 k-points) on 4 vCPUs, summing to 60 s.", "Our DFT code, HSE06 single point with band energies (10 atoms, 64 k-points, bands at 3 k-points): 2.0 min on 16 vCPUs (AMD EPYC).", "Our DFT code, r²SCAN DFPT Γ-point phonons, permittivity and Born charges with their ground state (10 atoms, 64 k-points, 432-point k-mesh for the density and further k-points of its own for the field's response): 2.0 min on 16 vCPUs (AMD EPYC).", "pydefect, finite-size charge corrections, 7 runs: 2 to 3 s each on 4 vCPUs, summing to 15 s.", "Its runs, timed or not, include those on the perfect crystal, and the semilocal search for the defect's structures."]}}